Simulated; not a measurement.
{"formula": "Hf5Rh6In", "space_group": "Immm", "property": "relaxed structure and formation energy", "method": {"name": "r²SCAN", "program": "dft", "known_error": "On alloys and other crystals with few anions or none in our tests, it missed measured formation enthalpies by 0.05 eV per atom and volumes by 1.5% on average. Its competing phases and elements may have used any of our builds. Put on one zero, their energies agreed within 0.13 meV per atom in nine of ten, but about one magnetic run in fifty ended in another state."}, "notes": ["The values with spin–orbit coupling rest on a further run, with no atom moved. All the others leave it out.", "The hull is built from a list of measured and predicted phases of these elements, in the same method. Most of those were relaxed by a learned potential and then loosely by DFT, which in a few left the potential's cell as it was.", "In our tests the cohesive energies of 22 transition metals missed by 0.4 eV per atom on average, and a compound carries its elements' errors in proportion.", "The states at the Fermi level are averaged over about 0.1 eV.", "A label such as Hf1 counts that element's sites, in the structure's order.", "The formation energy is relative to hcp Hf, fcc Rh and tetragonal In.", "Our list of phases has no other structure of this formula, so none was compared."], "structure": {"cell": {"a": 4.669, "b": 6.233, "c": 14.129}, "sites": [["Hf", "2a", 0, 0, 0], ["Hf", "4i", 0, 0, 0.3379], ["Hf", "4j", 0.5, 0, 0.1648], ["Rh", "4h", 0, 0.2612, 0.5], ["Rh", "8l", 0, 0.2474, 0.1745], ["In", "2d", 0.5, 0, 0.5]], "relaxed_in": "r²SCAN", "before_relaxation": {"source": "a calculated one from the Alexandria database", "space_group": "Immm", "cell": {"a": 4.68, "b": 6.298, "c": 14.189}, "sites": [["Hf", "2a", 0, 0, 0], ["Hf", "4i", 0, 0, 0.3378], ["Hf", "4j", 0.5, 0, 0.165], ["Rh", "4h", 0, 0.2629, 0.5], ["Rh", "8l", 0, 0.2475, 0.1745], ["In", "2d", 0.5, 0, 0.5]]}}, "values": {"formation_energy_eV_per_atom": -0.877, "energy_above_hull_meV_per_atom": 43, "cohesive_energy_eV_per_atom": 6.45, "band_gap_eV": 0.0, "states_at_fermi_level_per_eV_per_atom": 0.59, "unenhanced_sommerfeld_coefficient_mJ_per_K2_per_mol_of_atoms": 1.39, "density_g_per_cm3": 13.12, "volume_Å3_per_atom": 17.13, "magnetic_order": "none", "formation_energy_with_spin_orbit_eV_per_atom": -0.884, "band_gap_with_spin_orbit_eV": 0.0, "states_at_fermi_level_with_spin_orbit_per_eV_per_atom": 0.6, "dimensions_of_bonding": 3, "is_polar": false, "nearest_neighbours_Å": {"Hf–Rh": 2.76, "Rh–In": 2.85}, "neighbours": {"Hf1": "8 Rh (4 at 2.77 and 4 at 2.91 Å), 2 In at 3.12 Å and 4 Hf at 3.30 Å", "Hf2": "8 Rh (2 at 2.78, 2 at 2.81 and 4 at 2.82 Å), 4 Hf (2 at 3.12 and 2 at 3.38 Å) and 2 In at 3.27 Å", "Hf3": "8 Rh (4 at 2.76 and 4 at 2.80 Å) and 6 Hf (2 at 3.12, 2 at 3.30 and 2 at 3.38 Å)", "Rh1": "6 Hf (2 at 2.76, 2 at 2.77 and 2 at 2.81 Å), 2 In at 2.85 Å and 2 Rh at 2.98 and 3.26 Å", "Rh2": "7 Hf at 2.76 to 2.91 Å, 1 In at 2.93 Å and 4 Rh (1 at 3.08, 1 at 3.15 and 2 at 3.16 Å)", "In": "8 Rh (4 at 2.85 and 4 at 2.93 Å) and 6 Hf (2 at 3.12 and 4 at 3.27 Å)"}, "lowest_mixture_of_other_formulas": [{"formula": "HfRh", "space_group": "Cmcm", "share_of_atoms": 0.667, "formation_energy_eV_per_atom": -0.946, "structure_is_by_analogy": true}, {"formula": "Rh2HfIn", "space_group": "I4/mmm", "share_of_atoms": 0.333, "formation_energy_eV_per_atom": -0.871, "structure_is_from": "OQMD"}], "energy_above_that_mixture_meV_per_atom": 43}, "notes_on_the_results": {"notes": ["DFT reaches this structure both by itself and after a learned potential has taken the relaxation's first steps. No distortion of lower symmetry was looked for, except any that an order of spins or orbitals brings, so the crystal may be unstable against one.", "No lower state came from starting with parallel or opposed spins."]}, "run_times": {"relaxation_and_ground_state": ["The learned potential PET-MAD, first guess at the structure, which DFT may not use (12 atoms): 17 s on 4 vCPUs (AMD EPYC).", "r²SCAN single point, 18 runs (12 atoms): from 14 s (48 k-points, spin-polarised) to 80 s (160 k-points, spin-polarised, light settings) on 4 vCPUs, summing to 14 min.", "r²SCAN single point, 4 runs: from 7 s (12 atoms, 480 k-points) to 18 s (12 atoms, 160 k-points, spin-polarised, light settings) on 16 vCPUs, summing to 55 s.", "r²SCAN relaxation, 4 runs (12 atoms): from 7 s (200 k-points, 4 steps) to 65 s (432 k-points, 8 steps) on 16 vCPUs, summing to 1.7 min.", "r²SCAN relaxation (12 atoms, 72 k-points, 4 steps): 31 s on 4 vCPUs (Intel Xeon).", "r²SCAN single point with band energies (12 atoms, 240 k-points, bands at 220 k-points): 20 s on 16 vCPUs (AMD EPYC).", "r²SCAN single point with density of states (12 atoms, 135 k-points, 1,080-point k-mesh for the density of states): 37 s on 16 vCPUs (Intel Xeon).", "r²SCAN+SOC single point with density of states (12 atoms, 135 k-points, 1,080-point k-mesh for the density of states): 2.3 min on 16 vCPUs (Intel Xeon).", "Together these used 2.6 vCPU-hours."]}}